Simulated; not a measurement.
{"formula": "LaZrNi10", "space_group": "Pmmm", "property": "magnetocrystalline anisotropy and orbital moments", "method": {"name": "r²SCAN with spin–orbit coupling, in the projected form, by second variation, summed by tetrahedra, without the spins' canting", "program": "dft", "known_error": "On 20 ferromagnetic metals in our tests, given their measured structures and orders, it had the measured easy direction for 16 and the anisotropy constant within a factor of two for 10, but another order can reverse its sign. r²SCAN has no unique form for spins that can tilt. On 60 random magnets with small cells, in the DFT code but with smearing, older PAW data and coarser k-meshes, the spin–orbit part in its multicollinear form, which we trust less, differed from the projected form's by a median of 21%, and had the other sign for 6."}, "notes": ["The anisotropy field is 2K/M, the magnetic hardness is √(K/μ₀M²), and the bound on the energy product is for a coercivity as large as that field.", "The anisotropy is for 0 K, and includes the dipolar energy. We haven't tested the orbital moments against measurements.", "An element's sites are numbered as they come in the structure.", "The remaining notes are on the crystal's structure and ground state.", "r²SCAN can give a metal moments that are too large, or that the real one lacks, and can choose the wrong order."], "structure": {"cell": {"a": 3.927, "b": 4.816, "c": 8.4}, "sites": [["La", "1a", 0, 0, 0], ["Zr", "1g", 0, 0.5, 0.5], ["Ni", "1d", 0.5, 0, 0.5], ["Ni", "1f", 0.5, 0.5, 0], ["Ni", "2q", 0, 0, 0.3429], ["Ni", "2r", 0, 0.5, 0.1809], ["Ni", "4v", 0.5, 0.2569, 0.2623]], "relaxed_in": "r²SCAN", "starting_structure": "a calculated one from the Alexandria database"}, "values": {"anisotropy_constant_MJ_per_m3": 0.094, "anisotropy_energy_meV_per_magnetic_atom": 0.0093, "easy_axis": "a", "hard_axis": "b", "direction_is_clear_of_the_k_point_error": true, "anisotropy_field_T": 0.97, "magnetic_hardness_parameter": 1.41, "bound_on_the_energy_product_kJ_per_m3": 12, "spin_magnetisation_T": 0.24, "orbital_moments_μB": {"spins along a": {"La": -0.004, "Zr": -0.003, "Ni1": 0.032, "Ni2": 0.032, "Ni3": 0.016, "Ni4": 0.017, "Ni5": 0.033}, "spins along c": {"La": -0.006, "Zr": -0.007, "Ni1": 0.036, "Ni2": 0.032, "Ni3": 0.021, "Ni4": 0.025, "Ni5": 0.03}}}, "ground_state": {"method": "r²SCAN", "program": "dft", "energy_above_hull_meV_per_atom": 20, "magnetic_order": "ferromagnetic"}, "notes_on_the_results": {"notes": ["Spin–orbit coupling is added to the collinear state by second variation. In r²SCAN the spin moments within atomic spheres are La −0.07, Zr −0.10, Ni1 0.51, Ni2 0.42, Ni3 0.34, Ni4 0.35, Ni5 0.47 μB.", "The easiest direction is a. Spins along c cost 0.0093 meV per magnetic atom more, and along b, the hardest, 0.0096. The barrier between the first two is K = 0.094 MJ/m³, to within about 0.023 from the k-points and how they are summed.", "In meV per magnetic atom, the energy along c less that along a is made of +0.0084 from spin–orbit coupling in second variation with smearing, +0.0002 from removing the smearing and +0.0006 from the dipolar fields between the atoms (without a sample's shape). Half the change in each element's spin–orbit energy is La −0.0005, Zr −0.0015, Ni +0.0110. That splits what two elements cause together equally between them, and would add up to the first part if second order were exact.", "Orbital moments are means over a site's atoms, projected on orthogonalised (Löwdin) atomic orbitals, in second variation, and positive where parallel to the atom's spin.", "The dipolar part is summed over the spin density of the run without spin–orbit coupling. It leaves out each atom's field on itself, taking an atom to be all the points that lie nearest to it. With touching spheres as the atoms, it would be +0.0007 meV per magnetic atom, in place of +0.0006.", "In its projected form, r²SCAN sees the spin density only along the direction that is being tested, so a tilt of the spins away from that direction has no exchange field. Symmetry lets the spins cant when they lie along some of these directions. The projected form leaves out the energy of that canting, which can exceed the whole anisotropy, and reverse its sign.", "The finest k-mesh has 2,048 points. The directions' energies are summed on it by tetrahedra, which have no smearing but converge more slowly with the k-mesh. The density, the spin and orbital moments and the elements' shares have a Gaussian smearing of 0.1 eV. The PAW data and the cutoff, of 528 eV, are the defaults of the DFT code."]}, "run_times": {"this_property": ["r²SCAN single point (12 atoms, 256 k-points, spin-polarised): 70 s on 8 vCPUs (Intel Xeon).", "NumPy and SciPy, dipolar sum over the spin density: 9 s on 8 vCPUs (Intel Xeon).", "r²SCAN single point with force-theorem magnetic anisotropy, continued from the converged state (12 atoms, 256 k-points, 2,048-point k-mesh for the non-self-consistent bands, spin-polarised): 9.8 min on 8 vCPUs (Intel Xeon).", "Together these used 89 vCPU-minutes."]}}